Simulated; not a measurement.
{"formula": "Sr2Al3Ge4", "space_group": "Cmce", "property": "relaxed structure and formation energy", "method": {"name": "r²SCAN", "program": "dft", "known_error": "On alloys and other crystals with few anions or none in our tests, it missed measured formation enthalpies by 0.05 eV per atom and volumes by 1.5% on average. Its competing phases and elements may have used any of our builds. Put on one zero, their energies agreed within 0.13 meV per atom in nine of ten, but about one magnetic run in fifty ended in another state."}, "notes": ["A learned potential took the relaxation's first steps, and DFT finished it. No distortion of lower symmetry was looked for, except any that an order of spins or orbitals brings, so the crystal may be unstable against one.", "The hull is built from a list of measured and predicted phases of these elements, in the same method. Most of those were relaxed by a learned potential and then loosely by DFT, which in a few left the potential's cell as it was.", "The states at the Fermi level are averaged over about 0.1 eV.", "A label such as Al1 counts that element's sites, in the structure's order.", "The formation energy is relative to fcc Sr (ferromagnetic in r²SCAN, unlike the real metal; the moments lower that metal by about 8 meV per Sr atom), fcc Al and diamond Ge.", "Our list of phases has no other structure of this formula, so none was compared."], "structure": {"cell": {"a": 6.105, "b": 15.644, "c": 8.001}, "sites": [["Sr", "8f", 0, 0.1119, 0.4132], ["Al", "4a", 0, 0, 0], ["Al", "8e", 0.25, 0.2841, 0.25], ["Ge", "8e", 0.25, 0.4464, 0.25], ["Ge", "8f", 0, 0.1894, 0.048]], "relaxed_in": "r²SCAN", "before_relaxation": {"source": "a calculated one from the Alexandria database", "space_group": "Cmce", "cell": {"a": 6.089, "b": 15.779, "c": 8.091}, "sites": [["Sr", "8f", 0, 0.1125, 0.4138], ["Al", "4a", 0, 0, 0], ["Al", "8e", 0.25, 0.283, 0.25], ["Ge", "8e", 0.25, 0.4461, 0.25], ["Ge", "8f", 0, 0.1874, 0.0461]]}}, "values": {"formation_energy_eV_per_atom": -0.366, "energy_above_hull_meV_per_atom": 137, "cohesive_energy_eV_per_atom": 3.69, "band_gap_eV": 0.0, "states_at_fermi_level_per_eV_per_atom": 0.32, "unenhanced_sommerfeld_coefficient_mJ_per_K2_per_mol_of_atoms": 0.75, "density_g_per_cm3": 4.75, "volume_Å3_per_atom": 21.23, "magnetic_order": "none", "dimensions_of_bonding": 3, "is_polar": false, "nearest_neighbours_Å": {"Al–Ge": 2.54, "Sr–Ge": 3.16}, "neighbours": {"Sr": "8 Ge at 3.16 to 3.30 Å, 7 Al at 3.36 to 3.74 Å and 1 Sr at 3.77 Å", "Al1": "6 Ge (4 at 2.65 and 2 at 2.99 Å) and 4 Sr at 3.59 Å", "Al2": "5 Ge (1 at 2.54, 2 at 2.67 and 2 at 2.86 Å), 2 Al at 3.05 Å and 4 Sr (2 at 3.36 and 2 at 3.50 Å)", "Ge1": "3 Al (1 at 2.54 and 2 at 2.65 Å), 2 Ge at 3.05 Å and 4 Sr (2 at 3.23 and 2 at 3.28 Å)", "Ge2": "5 Al (2 at 2.67, 2 at 2.86 and 1 at 2.99 Å) and 4 Sr (1 at 3.16, 1 at 3.29 and 2 at 3.30 Å)"}, "lowest_mixture_of_other_formulas": [{"formula": "SrAl2Ge2", "space_group": "P-3m1", "share_of_atoms": 0.833, "formation_energy_eV_per_atom": -0.489, "structure_is_from": "the Materials Project"}, {"formula": "SrGe2", "space_group": "P-3m1", "share_of_atoms": 0.167, "formation_energy_eV_per_atom": -0.572, "structure_is_from": "the Materials Project"}], "energy_above_that_mixture_meV_per_atom": 137}, "notes_on_the_results": {"notes": ["No moments survive from a start with parallel spins."]}, "run_times": {"relaxation_and_ground_state": ["The learned potential PET-MAD, first guess at the structure, which DFT may not use (18 atoms): 9 s on 4 vCPUs (AMD EPYC).", "r²SCAN single point, 2 runs (18 atoms): 24 s (96 k-points, light settings) and 28 s (24 k-points, spin-polarised) on 4 vCPUs (Intel Xeon).", "r²SCAN single point, 2 runs (18 atoms): 10 s (96 k-points, spin-polarised, light settings) and 11 s (240 k-points) on 16 vCPUs.", "r²SCAN relaxation, 2 runs (18 atoms, 5 steps): 13 s (96 k-points) and 28 s (240 k-points) on 16 vCPUs (Intel Xeon).", "r²SCAN single point with band energies (18 atoms, 120 k-points, bands at 142 k-points): 27 s on 16 vCPUs (Intel Xeon).", "Together these used 28 vCPU-minutes."]}}